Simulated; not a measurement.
{"formula": "Ge4SeS3", "space_group": "P-1", "property": "a dopant's or impurity's charge states, levels and formation energy", "of": {"defect": "Sb on S's site", "site": ["S", "2i", 0.2966, 0.8087, 0.8512]}, "series": ["Guests on S's site in Ge4SeS3 (P-1)", "Sb on S's site in different crystals"], "results": {"r²SCAN+rVV10": {"method": {"name": "r²SCAN+rVV10 supercell at one k-point, searched from several starting structures in PBEsol, corrected for its size, and set against HSE06's band edges, with the energies of the states that are stable or nearly so from a larger supercell of 144 atoms at four k-points", "program": "VASP 6.6.1 for the supercells and the alignment of the band edges, and our DFT code for the host's permittivities, gap in HSE06 and competing phases, with our own scripts for the search, the relaxations and the size correction", "known_error": "As it's run here, 23 levels of single acceptors were 0.20 eV from measured ones on average, or 48% of their mean depth, and mostly too deep. It gave no value for 1 more, which may be the harder ones. The tests of the method as it's run here weren't blind: the calculation, and our rules for which values count, were refined after results on those cases had been seen, though nothing was fitted to them. With earlier builds and no larger supercell, a blind test missed our pass mark on 15 acceptors, whose depths were 0.20 eV from measured ones on average (75% of the mean depth), and mostly too large. Formation energies were checked only for 8 interstitial 3d metals in Si, and were 0.43 eV (16%) from measured ones on average, and mostly too low.", "formation_energies": "They are VASP's, all raised by 0.04 eV, which is our DFT code's difference from it on single points at a charge of −1, each with its own elements. That is because VASP's PAW files here are lighter."}, "values": {"host_band_gap_in_HSE06_eV": 1.62, "stable_charges": [1, -1], "further_charges_may_be_stable": true, "transition_levels": [{"charges": "+1/-1", "above_valence_band_eV": 0.29, "below_conduction_band_eV": 1.32}], "formation_energy_with_fermi_level_at_valence_band_top_eV": {"+2": 1.3, "+1": 1.19, "-1": 1.77}, "formation_energy_with_fermi_level_in_mid_gap_eV": 0.97, "growth_for_these_energies": {"favours_the_defect": "most", "chemical_potentials_from_elements_at_0_K_eV": {"Sb": 0.0, "S": -0.6}, "in_equilibrium_with": ["the phases into which the crystal would decompose, in its place", "elemental Ge", "elemental Sb", "solid GeS₂ from the Materials Project"]}}, "bader_charges": {"method": "Bader's partition of r²SCAN+rVV10's density in our DFT code, on VASP's structures and spins, in units of e. They are usually much smaller than formal charges.", "by_the_cell's_charge": {"+1": {"guest": 0.13, "atom_that_it_replaces": -0.86, "nearest_neighbours": [{"element": "Ge", "count": 3, "mean_charge": 0.62, "in_the_perfect_crystal": 0.82}, {"element": "Se", "count": 1, "mean_charge": -0.64, "in_the_perfect_crystal": -0.68}]}, "−1": {"guest": -0.23, "atom_that_it_replaces": -0.86, "nearest_neighbours": [{"element": "Ge", "count": 6, "mean_charge": 0.66, "in_the_perfect_crystal": 0.83}]}}}, "second_code": {"method": "Our DFT code repeated the stable states in r²SCAN+rVV10 as single points on VASP's structures and spins, with its own PAW files and its own energies of the elements. It then searched each for a lower electronic state, with the spin free and the atoms held. The structures, the band edges, any change in a larger supercell and any hydrogen-like estimate are taken from the first calculation, so those aren't checked.", "levels_above_valence_band": {"(+1/−1)": {"VASP_eV": 0.29, "dft_eV": 0.29, "difference_as_percent_of_the_gap": 0.1}}, "formation_energy_from_the_elements_in_mid_gap": {"VASP_eV": 1.53, "dft_eV": 1.56, "difference_as_percent": 2.4}, "search_by_charge": {"+1": "It found no state more than 0.05 eV lower.", "−1": "It found no state more than 0.05 eV lower."}}}, "HSE06": {"method": {"name": "HSE06 supercell at one k-point, with the atoms relaxed from where r²SCAN+rVV10 left them after a search in PBEsol, and corrected for its size, with r²SCAN+rVV10's changes of energy in a larger supercell of 144 atoms at four k-points", "program": "Our DFT code, after the semilocal runs in VASP 6.6.1, with our own scripts for the search, the relaxations and the size correction", "known_error": "As it's run here, 22 levels of single acceptors were 0.12 eV from measured ones on average, or 29% of their mean depth. It gave no value for 2 more, which may be the harder ones. The tests of the method as it's run here weren't blind: the calculation, and our rules for which values count, were refined after results on those cases had been seen, though nothing was fitted to them."}, "values": {"host_band_gap_eV": 1.64, "stable_charges": [1, 0, -1], "further_charges_may_be_stable": true, "transition_levels": [{"charges": "+1/0", "above_valence_band_eV": 0.23, "below_conduction_band_eV": 1.41}, {"charges": "0/-1", "above_valence_band_eV": 0.43, "below_conduction_band_eV": 1.2}], "capture_of_a_carrier": {"charge_before": 0, "captures": "electron", "zero_phonon_line_eV": 1.2, "relaxation_energy_eV": 0.25, "mean_phonon_energy_meV": 19, "huang_rhys_factor": 13.2, "classical_barrier_to_nonradiative_capture_eV": 0.92, "emission_peak_if_radiative_eV": 0.96, "emission_width_at_300_K_eV": 0.27}}}, "DD-RSH-CAM": {"method": {"name": "DD-RSH-CAM supercell at one k-point, with the atoms relaxed from where r²SCAN+rVV10 left them after a search in PBEsol, and corrected for its size, with r²SCAN+rVV10's changes of energy in a larger supercell of 144 atoms at four k-points", "program": "Our DFT code, after the semilocal runs in VASP 6.6.1, with our own scripts for the search, the relaxations and the size correction", "known_error": "As it's run here, 20 levels of single acceptors were 0.53 eV from measured ones on average, or 122% of their mean depth, and mostly too deep. We count that as a miss. It gave no value for 4 more, which may be the harder ones. The tests of the method as it's run here weren't blind: the calculation, and our rules for which values count, were refined after results on those cases had been seen, though nothing was fitted to them."}, "values": {"host_band_gap_eV": 1.57, "stable_charges": [1, 0, -1], "further_charges_may_be_stable": true, "transition_levels": [{"charges": "+1/0", "above_valence_band_eV": 0.24, "below_conduction_band_eV": 1.33}, {"charges": "0/-1", "above_valence_band_eV": 0.45, "below_conduction_band_eV": 1.12}], "capture_of_a_carrier": {"charge_before": 0, "captures": "electron", "zero_phonon_line_eV": 1.12, "relaxation_energy_eV": 0.23, "mean_phonon_energy_meV": 18, "huang_rhys_factor": 12.5, "classical_barrier_to_nonradiative_capture_eV": 0.87, "emission_peak_if_radiative_eV": 0.89, "emission_width_at_300_K_eV": 0.26}}}}, "formation_energy_from_the_elements_in_mid_gap": {"about": "The guest comes from its element at 0 K, and any atom that it replaces returns to its own, so no compound limits their chemical potentials. The Fermi level is in the middle of HSE06's gap, and each method has its own lowest charge there. The elements have r²SCAN's structures and magnetic orders in each method, but for weak moments and moves worth under 0.05 eV, and any change that r²SCAN found in a larger supercell is added in each. Unless it's noted otherwise, the r²SCAN and rev-vdW-DF2 values are VASP's, shifted by our DFT code's difference from it on single points in r²SCAN. The HSE06 value comes from the same code and supercells as its levels, with no dispersion forces. The rev-vdW-DF2 value comes from single points in VASP on r²SCAN's structures and spins, at each charge within 0.5 eV of the lowest in r²SCAN. HSE06's and rev-vdW-DF2's formation energies haven't been checked against measurements.", "r²SCAN+rVV10": {"program": "VASP, shifted towards our DFT code", "charge": -1, "energy_eV": 1.56}, "HSE06": {"program": "our DFT code", "charge": -1, "energy_eV": 1.52, "by_charge_with_fermi_level_at_valence_band_top_eV": {"+1": 1.68, "0": 1.9, "−1": 2.33}}, "rev-vdW-DF2": {"program": "VASP, shifted towards our DFT code", "charge": -1, "energy_eV": 1.58}, "agreement": {"on_the_sign": "they agree", "spread_eV": 0.06, "spread_as_percent_of_the_mean_size": 4}}, "explaining_quantities": {"about": "These are for the first supercell, and the charges that came out stable, except those whose energy is only an estimate. Each functional relaxes from the last one's structure, and stops once it's predicted to gain under 8 meV more (16 in r²SCAN, after its first step), so distances may be a few hundredths of an Å off its own minimum, or still the last one's. One k-point can split bonds that should be equal, by as much as 6% for a soft centre in a narrow gap, and so a splitting of that size doesn't show a real distortion. A guest's move off its site may be false too. Orbitals are Kohn–Sham ones at the supercell's one k-point, which misses the band edges, and count from that functional's own valence-band top with no correction for the cell's charge, so they aren't transition levels. The nearest atoms needn't all be bonded.", "host_band_edges_on_r²SCAN+rVV10's_structure_with_the_mean_potentials_aligned": {"r²SCAN+rVV10": {"valence_band_top_eV": 0.0, "conduction_band_bottom_eV": 1.24}, "HSE06": {"valence_band_top_eV": -0.19, "conduction_band_bottom_eV": 1.43}}, "host_static_permittivity_in_r²SCAN_principal_values": [16.8, 17.2, 20.9], "r²SCAN+rVV10": {"moments_and_shares": "within VASP's atomic spheres", "nearest_atoms_of_the_replaced_atom_Å": {"Ge": [2.44, 2.44, 2.44]}, "by_charge": {"+1": {"nearest_atoms_Å": {"Ge": [2.68, 2.71, 2.8], "Se": [2.75]}, "guest_off_its_site_Å": 0.43, "largest_move_of_a_host_atom_Å": 0.96, "the_cell's_moment_μB": 0, "highest_filled_orbital": {"eV": -0.08, "percent_on_the_guest": 9}, "lowest_empty_orbital": {"eV": 0.92, "percent_on_the_guest": 21}}, "-1": {"nearest_atoms_Å": {"Ge": [2.67, 2.68, 2.72, 2.97, 3.21, 3.22]}, "guest_off_its_site_Å": 0.22, "largest_move_of_a_host_atom_Å": 0.19, "the_cell's_moment_μB": 0, "highest_filled_orbital": {"eV": 0.06, "percent_on_the_guest": 14}, "lowest_empty_orbital": {"eV": 1.33, "percent_on_the_guest": 1}}}}, "HSE06": {"moments_and_shares": "Hirshfeld's and Voronoi's, in our DFT code", "nearest_atoms_of_the_replaced_atom_Å": {"Ge": [2.43, 2.43, 2.44]}, "by_charge": {"+3": {"is_settled": false, "nearest_atoms_Å": {"Se": [2.62], "Ge": [2.7, 2.74, 2.96]}, "guest_off_its_site_Å": 0.75, "largest_move_of_a_host_atom_Å": 1.2, "the_cell's_moment_μB": 0, "highest_filled_orbital": {"eV": -0.11, "percent_on_the_guest": 10}, "lowest_empty_orbital": {"eV": 0.64, "percent_on_the_guest": 14}}, "+2": {"is_settled": false, "nearest_atoms_Å": {"Se": [2.66], "Ge": [2.7, 2.72, 2.86]}, "guest_off_its_site_Å": 0.6, "largest_move_of_a_host_atom_Å": 1.09, "the_cell's_moment_μB": 1, "moment_on_the_guest_μB": 0.15, "highest_filled_orbital": {"eV": 0.03, "percent_on_the_guest": 11}, "lowest_empty_orbital": {"eV": 0.52, "percent_on_the_guest": 13}}, "+1": {"nearest_atoms_Å": {"Ge": [2.69, 2.71, 2.8], "Se": [2.71]}, "guest_off_its_site_Å": 0.44, "largest_move_of_a_host_atom_Å": 0.97, "the_cell's_moment_μB": 0, "highest_filled_orbital": {"eV": -0.04, "percent_on_the_guest": 11}, "lowest_empty_orbital": {"eV": 1.38, "percent_on_the_guest": 20}}, "0": {"nearest_atoms_Å": {"Ge": [2.69, 2.69, 2.71, 3.24, 3.24, 3.35]}, "guest_off_its_site_Å": 0.11, "largest_move_of_a_host_atom_Å": 0.3, "the_cell's_moment_μB": 1, "moment_on_the_guest_μB": 0.33, "highest_filled_orbital": {"eV": 0.03, "percent_on_the_guest": 18}, "lowest_empty_orbital": {"eV": 0.66, "percent_on_the_guest": 26}}, "-1": {"nearest_atoms_Å": {"Ge": [2.68, 2.68, 2.7, 2.98, 3.24, 3.24]}, "guest_off_its_site_Å": 0.21, "largest_move_of_a_host_atom_Å": 0.2, "the_cell's_moment_μB": 0, "highest_filled_orbital": {"eV": 0.09, "percent_on_the_guest": 17}, "lowest_empty_orbital": {"eV": 1.72, "percent_on_the_guest": 1}}}}, "DD-RSH-CAM": {"moments_and_shares": "Hirshfeld's and Voronoi's, in our DFT code", "nearest_atoms_of_the_replaced_atom_Å": {"Ge": [2.44, 2.44, 2.44]}, "by_charge": {"+3": {"is_settled": false, "nearest_atoms_Å": {"Se": [2.64], "Ge": [2.71, 2.74, 2.95]}, "guest_off_its_site_Å": 0.74, "largest_move_of_a_host_atom_Å": 1.18, "the_cell's_moment_μB": 0, "highest_filled_orbital": {"eV": -0.1, "percent_on_the_guest": 10}, "lowest_empty_orbital": {"eV": 0.68, "percent_on_the_guest": 13}}, "+2": {"is_settled": false, "nearest_atoms_Å": {"Se": [2.68], "Ge": [2.71, 2.73, 2.86]}, "guest_off_its_site_Å": 0.6, "largest_move_of_a_host_atom_Å": 1.08, "the_cell's_moment_μB": 1, "moment_on_the_guest_μB": 0.14, "highest_filled_orbital": {"eV": 0.04, "percent_on_the_guest": 11}, "lowest_empty_orbital": {"eV": 0.58, "percent_on_the_guest": 12}}, "+1": {"nearest_atoms_Å": {"Ge": [2.7, 2.72, 2.81], "Se": [2.73]}, "guest_off_its_site_Å": 0.44, "largest_move_of_a_host_atom_Å": 0.97, "the_cell's_moment_μB": 0, "highest_filled_orbital": {"eV": -0.03, "percent_on_the_guest": 11}, "lowest_empty_orbital": {"eV": 1.36, "percent_on_the_guest": 20}}, "0": {"nearest_atoms_Å": {"Ge": [2.7, 2.7, 2.73, 3.23, 3.23, 3.34]}, "guest_off_its_site_Å": 0.12, "largest_move_of_a_host_atom_Å": 0.31, "the_cell's_moment_μB": 1, "moment_on_the_guest_μB": 0.3, "highest_filled_orbital": {"eV": 0.04, "percent_on_the_guest": 18}, "lowest_empty_orbital": {"eV": 0.69, "percent_on_the_guest": 25}}, "-1": {"nearest_atoms_Å": {"Ge": [2.69, 2.69, 2.71, 2.98, 3.23, 3.24]}, "guest_off_its_site_Å": 0.21, "largest_move_of_a_host_atom_Å": 0.21, "the_cell's_moment_μB": 0, "highest_filled_orbital": {"eV": 0.09, "percent_on_the_guest": 16}, "lowest_empty_orbital": {"eV": 1.67, "percent_on_the_guest": 1}}}}}, "structure": {"host": {"relaxed_in": "r²SCAN+rVV10", "relaxed_by": "our DFT code", "cell": {"a": 5.773, "b": 5.773, "c": 11.269, "alpha": 101.96, "beta": 101.63, "gamma": 101.46}, "sites": [["Ge", "2i", 0.1141, 0.2519, 0.1172], ["Ge", "2i", 0.2436, 0.6238, 0.6297], ["Ge", "2i", 0.2426, 0.8629, 0.371], ["Ge", "2i", 0.3783, 0.2491, 0.8775], ["Se", "2i", 0.299, 0.2985, 0.3499], ["S", "2i", 0.1939, 0.2135, 0.657], ["S", "2i", 0.2077, 0.6946, 0.1495], ["S", "2i", 0.2966, 0.8087, 0.8512]], "starting_structure": "an ordered model of a disordered alloy, made by putting other elements into a structure from the Materials Project or the Crystallography Open Database and relaxing it with the learned potential PET-OMat"}, "defect_in_r²SCAN+rVV10": {"supercell_vectors_Å": [[2.353, -11.303, 0.0], [-11.546, -0.059, -0.001], [-3.515, 2.827, -10.665]], "the_16_nearest_atoms_from_the_guest_by_charge_Å": {"+1": [["Ge", -1.99, -0.91, 1.54], ["Ge", 0.04, 2.65, 0.59], ["Se", -2.26, -0.05, -1.57], ["Ge", 0.97, -0.63, -2.55], ["Ge", 1.28, -3.18, 0.48], ["S", -0.46, 2.96, -1.76], ["S", 0.84, -2.95, -1.9], ["S", -2.02, -3.08, 0.44], ["Ge", 3.65, -0.47, 0.62], ["S", 2.47, 2.79, 0.32], ["Ge", 1.65, -1.21, 3.29], ["Se", 3.39, -0.11, -1.89], ["S", 1.42, 1.21, 3.49], ["S", -0.79, -1.7, 3.56], ["Ge", -2.01, 1.63, 3.22], ["Ge", -1.59, -3.23, -2.02]], "-1": [["Ge", -2.63, -0.43, 0.2], ["Ge", -0.19, 2.67, 0.11], ["Ge", 0.3, -0.38, -2.67], ["Ge", 1.09, -1.0, 2.57], ["Ge", 3.2, -0.26, 0.05], ["Ge", 0.86, -3.1, 0.01], ["S", 1.07, 1.4, 3.05], ["S", -1.26, -1.47, 3.04], ["S", 0.39, -2.79, -2.36], ["S", 2.2, 2.97, -0.2], ["Se", 2.83, 0.06, -2.45], ["S", -2.48, -2.83, -0.21], ["Se", -2.99, -0.03, -2.31], ["S", -0.73, 2.95, -2.25], ["Ge", -2.32, 1.76, 2.65], ["S", 3.24, -2.68, -0.22]]}}}, "notes": {"on all the methods": ["Charges from +3 to −1 were calculated, in a supercell of 64 atoms whose images lie 11.5 Å apart. There, at one mean-value k-point, away from Γ, VASP relaxed 152 defect structures with PBEsol, and then, with r²SCAN+rVV10, the best at each charge that the defect held. A relaxation stops, often at its first step in the second functional, once it is predicted to gain under 4 meV more in the first or 8 meV in the second (16 after its first step), and that gain is counted. One that runs out of steps may have up to 50 meV left. The size correction (after Kumagai and Oba) uses a static permittivity of 17 to 21 by axis. Of the structures in PBEsol, 44 began from random distortions on the reported site, at charges of +3, +2, +1, 0 and −1, and four of these came to no usable end. Where PBEsol left other forms near the best there, the lowest few were relaxed in r²SCAN+rVV10 too. Last, five in PBEsol began from the best structure of a nearby charge. That stage found no clearly lower state that is counted. Each of three sites of S had its own search through the charges. The numbers here are for the site S3, on which the defect costs least in r²SCAN+rVV10, to within 0.05 eV, at a charge of +1.", "The levels on the other sites are only for information, and are from r²SCAN+rVV10's energies in the first supercell, counted from HSE06's valence-band top. On S2 it costs 0.04 eV less in mid-gap, and has (+3/+2) at 0.02 eV; (+2/+1) at 0.07 eV; (+1/0) at 0.18 eV; (0/−1) at 0.23 eV. On S1 it costs 0.01 eV less in mid-gap, and has (0/−1) at 0.27 eV.", "Only the nearest neighbours are listed, so longer bonds may be left out.", "An element's sites are numbered in the order in which the structure lists them.", "Every value leaves out spin–orbit coupling, which in r²SCAN+rVV10 hardly changes the host's gap.", "The host was relaxed with its symmetry kept. On a coarser k-mesh that both codes took, VASP's gap with the supercell's PAW files differs from our DFT code's in HSE06 by +0.005 eV (+0.3%), and in DD-RSH-CAM by +0.045 eV (+2.9%). The conduction-band bottom is set by our DFT code's gap, so depths below it from VASP's cells would change by as much against VASP's own.", "DD-RSH-CAM's share of exact exchange comes from the electronic permittivity in r²SCAN, and wasn't made self-consistent. Fitted to the screening in the random-phase approximation on r²SCAN's bands, its inverse range is 1.26 Å⁻¹.", "The search can still miss a lower structure. In 91 settled defects of a random sample, twelve further random starting structures at each charge that they held lowered the least energy at some Fermi level by over 0.1 eV in 11, in r²SCAN's first supercell. The median of those falls was 0.4 eV (17% of the gap), and the largest 1.9 eV. Counting unstable charges too, 27 of 424 states fell by over 0.1 eV. This record's values include no such further random structures.", "To scale any error here, 0.1 eV is 6.2% of this crystal's gap in HSE06. The tests and other runs of ours that the methods' notes cite mostly used earlier builds of the programs."], "on r²SCAN+rVV10": ["Aligned by the mean electrostatic potential, HSE06's valence-band top lies 0.19 eV below r²SCAN+rVV10's, and its conduction-band bottom 0.19 eV above r²SCAN+rVV10's, whose gap is 1.24 eV with the supercell's settings. Unless it is said below, a deep level stays put while those edges move, so its depth changes by that edge's shift.", "With r²SCAN+rVV10, VASP also relaxed the states that are stable or nearly so in a larger supercell, of 144 atoms whose images lie 15.3 Å apart, and corrected them likewise. That changed their energies by +0.09 eV at +2, +0.11 eV at +1, −0.02 eV at 0 and −0.01 eV at −1. In that cell they and the perfect crystal were last relaxed with four k-points in place of one, which by itself changed their energies by up to 0.07 eV, except that a state with a trapped or a widely spread carrier kept one, and takes that change from a state without it. The results include those changes, while the structures and the relaxation that follows a capture are the first cell's. Any other charge takes the change of the nearest one that was repeated. Counting from the valence-band top, the first cell alone gave (+1/−1) at 0.35 eV.", "The level (+1/−1) takes more than one electron at once, but there the charge 0 lies 0.03 eV higher, so near that a negative U isn't shown.", "At a charge of −1, it has 6 Ge at 2.67 to 3.22 Å, where S had 3 Ge at 2.43 Å. At a charge of +1, it has 3 Ge at 2.68 to 2.80 Å and 1 Se at 2.75 Å, where S had 3 Ge at 2.43 Å, and lies 0.4 Å off the site, and one Ge atom has moved 1.0 Å off its site.", "These energies put the crystal 27 meV per atom above its competing phases of other formulas, which is within the functional's error, so it is taken as level with them, which narrows the chemical potentials' range or fixes them.", "The following capture's numbers are only for information, and aren't settled, since a carrier has a wide orbital, which so small a cell confines. At a charge of 0 the defect can capture an electron from the conduction-band bottom, which frees 1.36 eV. The atoms then move, by 3.6 amu^½ Å in mass-weighted distance. Any error in HSE06's gap passes into these energies. This capture is at the level (0/−1), 0.26 eV above the valence-band top and 1.36 eV below the conduction-band bottom. That isn't among the levels above, since the state at a charge of 0 misses being stable by 0.03 eV where it comes nearest. In that state, with one unpaired electron, it has 5 Ge at 2.68 to 3.22 Å, where S had 3 Ge at 2.43 Å.", "At a charge of +3 and +2, where it isn't stable, the last carriers may be the band's own, which only so small a cell holds near the defect.", "The chemical potentials rest on energies at 0 K in r²SCAN+rVV10, by our DFT code, of the elements, the host and any competing phases, each relaxed within its symmetry and searched for lower magnetic states in small cells. Those phases were picked from lists of known and predicted crystals by earlier calculations and learned potentials' estimates, so one may have been missed. Unmeasured cells that seem to be only the host with a little of the guest weren't counted."], "on HSE06": ["Our DFT code then relaxed the perfect cell and five of the defect's structures in HSE06, on the same lattice but without dispersion forces. The perfect cell's atoms moved by up to 0.02 Å, which gained 0.02 eV, and the defect's structures were given the same moves beforehand. The valence-band top and the gap of 1.64 eV are HSE06's by our DFT code for the crystal's own cell, whose atoms were relaxed likewise, but on a k-mesh and with its symmetry kept. That widened the gap by 0.02 eV.", "A carrier is widely spread in the hybrid. In so small a cell such a hole's exchange with itself and the size correction tend to make its level too deep, and it may really be shallow. The levels beside a charge of +2 aren't settled.", "A charge of +2 or +3 isn't counted, since its last carriers are probably the band's own, which only so small a cell holds near the defect.", "At each structure's end our DFT code searched for a lower electronic state, with the net spin free. The atoms were held in that search, so it can miss a state that is lower only once they have moved. For the states that count it found none more than 0.03 eV lower.", "With r²SCAN+rVV10, VASP also relaxed the states that are stable or nearly so in a larger supercell, of 144 atoms whose images lie 15.3 Å apart, and corrected them likewise. That changed their energies by +0.09 eV at +2, +0.11 eV at +1, −0.02 eV at 0 and −0.01 eV at −1. In that cell they and the perfect crystal were last relaxed with four k-points in place of one, which by itself changed their energies by up to 0.07 eV, except that a state with a trapped or a widely spread carrier kept one, and takes that change from a state without it. HSE06 wasn't run in that cell, and its energies at those charges are given the same changes. Any other charge takes the change of the nearest one that was repeated.", "As the Fermi level rises through the gap, the defect's charge seems to go from +3 to +2, then +1, then 0, then −1. (+3/+2) isn't settled, and came out 0.03 eV above the valence-band top and 1.61 eV below the conduction-band bottom. (+2/+1) isn't settled, and came out 0.06 eV above the valence-band top and 1.58 eV below the conduction-band bottom. (+1/0) lies 0.23 eV above the valence-band top and 1.41 eV below the conduction-band bottom. (0/−1) lies 0.43 eV above the valence-band top and 1.20 eV below the conduction-band bottom.", "Counting from the valence-band top, the study from r²SCAN+rVV10's energies, in HSE06's gap of 1.62 eV on r²SCAN's structure, has (+1/−1) at 0.29 eV.", "At a charge of −1, it has 6 Ge at 2.68 to 3.24 Å, where S had 4 Ge at 2.42 to 3.43 Å. At a charge of 0, with one unpaired electron and 33% of the atoms' spin on one Sb, it has 5 Ge at 2.69 to 3.24 Å, where S had 4 Ge at 2.42 to 3.43 Å. At a charge of +1, it has 3 Ge at 2.69 to 2.80 Å and 1 Se at 2.71 Å, where S had 3 Ge at 2.43 Å, and lies 0.4 Å off the site, and one Ge atom has moved 1.0 Å off its site. At a charge of +2, with one unpaired electron and 52% of the atoms' spin on one Sb, three Ge and one S, it has 1 Se at 2.66 Å and 3 Ge at 2.70 to 2.86 Å, where S had 3 Ge at 2.43 Å, and lies 0.6 Å off the site, and one Ge atom has moved 1.1 Å off its site. At a charge of +3, it has 1 Se at 2.62 Å and 3 Ge at 2.70 to 2.96 Å, where S had 3 Ge at 2.43 Å, and lies 0.8 Å off the site, and one Ge atom has moved 1.2 Å off its site.", "The defect's own relaxation in HSE06 gained 0.06 eV at +3, 0.03 eV at +2, 0.02 eV at +1, 0.01 eV at 0 and 0.02 eV at −1. At a charge of +2 a carrier has a wide orbital, which in so small a cell gains up to 0.09 eV too much by exchange with itself, so it may be bound that much less.", "At a charge of 0 the defect can capture an electron from the conduction-band bottom, which frees 1.20 eV. The atoms then move, by 3.5 amu^½ Å in mass-weighted distance, and give 0.25 eV to phonons, so the emission peaks at 0.96 eV. Of that relaxation, 0.06 eV is the correction for the cell's size, mostly for the ions' polarisation beyond it. The motion and its forces are only those within the cell. By the forces that set off that motion, the phonons' mean energy is 19 meV, and so the Huang–Rhys factor is 13. That makes the band 0.16 eV wide at half its height in the cold, and 0.27 eV at 300 K. The two states' parabolas cross 0.92 eV up, which is the classical barrier to capture without light. Any error in HSE06's gap passes into these energies. Stiff modes rule the phonons' mean energy, so the Huang–Rhys factor is a lower bound. This hybrid's light, as it's calculated here, wasn't checked against measurement. This capture's relaxation rests on one k-point in the first supercell, and has no usable check on more. ", "That near the valence-band top, and at so high a charge, (+3/+2) and (+2/+1) may not lie in the gap at all, given the error of the correction for the cell's size.", "The charge 0 is stable by only 0.10 eV, which is within this method's error, so it may not be stable at all."], "on DD-RSH-CAM": ["Our DFT code then relaxed the perfect cell and five of the defect's structures in DD-RSH-CAM, on the same lattice but without dispersion forces. The perfect cell's atoms moved by up to 0.01 Å, which gained 0.01 eV, and the defect's structures were given the same moves beforehand. The valence-band top and the gap of 1.57 eV are DD-RSH-CAM's by our DFT code for the crystal's own cell, whose atoms were relaxed likewise, but on a k-mesh and with its symmetry kept. That widened the gap by 0.01 eV. DD-RSH-CAM's share of exact exchange falls from 100% at short range to 9% at long range, which is the inverse of the crystal's electronic permittivity, and is half way between at 0.4 Å.", "A carrier is widely spread in the hybrid. In so small a cell such a hole's exchange with itself and the size correction tend to make its level too deep, and it may really be shallow. The levels beside a charge of +2 aren't settled. The levels beside a charge of +3 aren't settled.", "A charge of +2 or +3 isn't counted, since its last carriers are probably the band's own, which only so small a cell holds near the defect.", "At each structure's end our DFT code searched for a lower electronic state, with the net spin free. The atoms were held in that search, so it can miss a state that is lower only once they have moved. For the states that count it found none more than 0.03 eV lower.", "With r²SCAN+rVV10, VASP also relaxed the states that are stable or nearly so in a larger supercell, of 144 atoms whose images lie 15.3 Å apart, and corrected them likewise. That changed their energies by +0.09 eV at +2, +0.11 eV at +1, −0.02 eV at 0 and −0.01 eV at −1. In that cell they and the perfect crystal were last relaxed with four k-points in place of one, which by itself changed their energies by up to 0.07 eV, except that a state with a trapped or a widely spread carrier kept one, and takes that change from a state without it. DD-RSH-CAM wasn't run in that cell, and its energies at those charges are given the same changes. Any other charge takes the change of the nearest one that was repeated.", "As the Fermi level rises through the gap, the defect's charge seems to go from +3 to +2, then +1, then 0, then −1. (+3/+2) isn't settled, and came out 0.05 eV above the valence-band top and 1.52 eV below the conduction-band bottom. (+2/+1) isn't settled, and came out 0.10 eV above the valence-band top and 1.47 eV below the conduction-band bottom. (+1/0) lies 0.24 eV above the valence-band top and 1.33 eV below the conduction-band bottom. (0/−1) lies 0.45 eV above the valence-band top and 1.12 eV below the conduction-band bottom.", "Counting from the valence-band top, the study from r²SCAN+rVV10's energies, in HSE06's gap of 1.6 eV, has (+1/−1) at 0.29 eV. That puts (+1/−1) 1.32 eV below HSE06's conduction-band bottom.", "At a charge of −1, it has 6 Ge at 2.69 to 3.24 Å, where S had 4 Ge at 2.43 to 3.42 Å. At a charge of 0, with one unpaired electron and 31% of the atoms' spin on one Sb, it has 5 Ge at 2.70 to 3.23 Å, where S had 4 Ge at 2.43 to 3.42 Å. At a charge of +1, it has 3 Ge at 2.70 to 2.81 Å and 1 Se at 2.73 Å, where S had 3 Ge at 2.43 Å, and lies 0.4 Å off the site, and one Ge atom has moved 1.0 Å off its site. At a charge of +2, with one unpaired electron and 55% of the atoms' spin on one Sb, three Ge and two S, it has 1 Se at 2.68 Å and 3 Ge at 2.71 to 2.86 Å, where S had 3 Ge at 2.43 Å, and lies 0.6 Å off the site, and one Ge atom has moved 1.1 Å off its site. At a charge of +3, it has 1 Se at 2.64 Å and 3 Ge at 2.71 to 2.95 Å, where S had 3 Ge at 2.43 Å, and lies 0.7 Å off the site, and one Ge atom has moved 1.2 Å off its site.", "The defect's own relaxation in DD-RSH-CAM gained 0.04 eV at +3, 0.02 eV at +2, 0.02 eV at +1, 0.01 eV at 0 and 0.02 eV at −1. At a charge of +3 and +2 a carrier has a wide orbital, which in so small a cell gains up to 0.15 eV too much by exchange with itself, so it may be bound that much less.", "At a charge of 0 the defect can capture an electron from the conduction-band bottom, which frees 1.12 eV. The atoms then move, by 3.4 amu^½ Å in mass-weighted distance, and give 0.23 eV to phonons, so the emission peaks at 0.89 eV. Of that relaxation, 0.06 eV is the correction for the cell's size, mostly for the ions' polarisation beyond it. The motion and its forces are only those within the cell. By the forces that set off that motion, the phonons' mean energy is 18 meV, and so the Huang–Rhys factor is 12. That makes the band 0.15 eV wide at half its height in the cold, and 0.26 eV at 300 K. The two states' parabolas cross 0.87 eV up, which is the classical barrier to capture without light. Any error in DD-RSH-CAM's gap passes into these energies. Stiff modes rule the phonons' mean energy, so the Huang–Rhys factor is a lower bound. This hybrid's light, as it's calculated here, wasn't checked against measurement. This capture's relaxation rests on one k-point in the first supercell, and has no usable check on more. ", "That near the valence-band top, and at so high a charge, (+3/+2) and (+2/+1) may not lie in the gap at all, given the error of the correction for the cell's size.", "The charge 0 is stable by only 0.11 eV, which is within this method's error, so it may not be stable at all."]}, "run_times": ["HSE06 single point, with a search for lower states, in our DFT code, 2 runs (64 atoms): 176 to 196 s each on 8 vCPUs (AMD EPYC, Intel Xeon).", "HSE06 relaxation, with a search for lower states, in our DFT code, 6 runs (64 atoms): 109 to 1,186 s each on 8 vCPUs (AMD EPYC, Intel Xeon).", "HSE06 band edges of the host in our DFT code, 2 runs (16 atoms): 18 to 26 s each on 16 vCPUs (AMD EPYC).", "HSE06 relaxation of the host's own cell in our DFT code (16 atoms): 64 s on 8 vCPUs (Intel Xeon).", "DD-RSH-CAM single point, with a search for lower states, in our DFT code, 2 runs (64 atoms): 145 to 337 s each on 8 vCPUs (AMD EPYC, Intel Xeon).", "DD-RSH-CAM relaxation, with a search for lower states, in our DFT code, 6 runs (64 atoms): 144 to 2,972 s each on 8 vCPUs (AMD EPYC, Intel Xeon).", "DD-RSH-CAM band edges of the host in our DFT code, 2 runs (16 atoms): 22 to 32 s each on 16 vCPUs (AMD EPYC).", "DD-RSH-CAM relaxation of the host's own cell in our DFT code (16 atoms): 215 s on 8 vCPUs (Intel Xeon).", "HSE06 single point of a reference in our DFT code, 2 runs (2 to 32 atoms): 18 to 44 s each on 8 vCPUs (AMD EPYC).", "r²SCAN+rVV10 single point, with a search for lower states, in our DFT code, 3 runs (64 atoms): 52 to 182 s each on 8 vCPUs (AMD EPYC, Intel Xeon).", "r²SCAN+rVV10 single point of a reference in our DFT code, 2 runs (2 to 32 atoms): 9 to 10 s each on 8 vCPUs (AMD EPYC, Intel Xeon)."]}